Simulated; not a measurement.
{"formula": "RbLaTe4", "space_group": "P4/nbm", "property": "spin–orbit splittings at the band edges", "method": {"name": "r²SCAN with spin–orbit coupling", "program": "dft", "known_error": "In our tests on 11 semiconductors with no atom heavier than tellurium, r²SCAN's split-off energies were typically 5% under the measured ones (in Carrier and Wei, arXiv:cond-mat/0403409), while its gaps are usually too narrow, and its spin splittings have had only one test against measurement (Sakano et al., arXiv:1205.3005)."}, "notes": ["The bands, and so the gap, were made self-consistent with spin–orbit coupling, with no atom moved.", "The crystal has an inversion, which with time reversal keeps every level twofold, so no band's spins are split.", "Coordinates of k are in the reciprocal axes of the conventional cell.", "The remaining notes are on the crystal's structure and ground state.", "Without spin–orbit coupling, a narrow gap in r²SCAN+rVV10 of a compound of Sb, Te, Hg or Tl can be too wide as well as too narrow."], "values": {"r²SCAN_gap_without_the_coupling_eV": 0.73, "r²SCAN_gap_with_the_coupling_eV": 0.67, "valence_top_at": "Γ", "conduction_bottom_at": "near k = (0.27, 0.27, 0)", "valence_spin_splitting_meV": 0, "valence_spin_splitting_coefficient_α_eV_Å": 0, "conduction_spin_splitting_meV": 0, "conduction_spin_splitting_coefficient_α_eV_Å": 0}, "structure": {"origin_choice": 2, "cell": {"a": 7.005, "c": 9.102}, "sites": [["Rb", "2a", 0.25, 0.25, 0], ["La", "2b", 0.25, 0.25, 0.5], ["Te", "8m", 0.1091, 0.8909, 0.2864]], "relaxed_in": "r²SCAN+rVV10", "starting_structure": "a calculated one from the Alexandria database"}, "ground_state": {"method": "r²SCAN+rVV10", "program": "dft", "energy_above_hull_meV_per_atom": 0, "magnetic_order": "none"}, "notes_on_the_results": {"notes": ["Without the coupling, neither edge is a threefold level that lies clear of the other bands, so no split-off energy is given."]}, "run_times": {"this_property": ["r²SCAN single point, 2 runs (12 atoms): 8 s (36 k-points) and 21 s (96 k-points) on 4 vCPUs.", "r²SCAN single point with band energies (12 atoms, 64 k-points, bands at 39 k-points): 6 s on 16 vCPUs (AMD EPYC).", "r²SCAN single point with band energies (12 atoms, 64 k-points, bands at 11 k-points): 21 s on 4 vCPUs (Intel Xeon).", "r²SCAN+SOC single point with band energies (12 atoms, 36 k-points, with a search for the band edges over many further k-points): 13 s on 16 vCPUs (AMD EPYC).", "Together these used 8.4 vCPU-minutes."]}}